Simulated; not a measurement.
{"formula": "HfTi2Al2", "space_group": "P4/mbm", "property": "magnetic ordering temperature, exchange couplings and magnons", "method": {"name": "r²SCAN linear response, with a classical Monte Carlo", "program": "The DFT code and UppASD 6.0.2"}, "notes": ["The spins are turned slightly, with all the electrons free to relax, and the energy is mapped on E = −Σ J e·e over pairs of unit vectors, so a positive J favours parallel spins.", "The model leaves out anisotropy, which can hold a collinear order against a small gain.", "The Curie–Weiss temperature is much rougher than an ordering temperature, and can have the wrong sign where couplings compete.", "A coupling's neighbours are the number of such pairs that an atom of its first site has, on average.", "The values leave out spin–orbit coupling.", "The remaining notes are on the crystal's structure and ground state.", "r²SCAN can give a metal moments that are too large, or that the real one lacks, and can choose the wrong order."], "caution": "Some of these results are doubtful; see the notes after them.", "structure": {"cell": {"a": 7.419, "c": 3.223}, "sites": [["Hf", "2a", 0, 0, 0], ["Ti", "4h", 0.1753, 0.6753, 0.5], ["Al", "4g", 0.3778, 0.8778, 0]], "relaxed_in": "r²SCAN", "starting_structure": "a calculated one from the Alexandria database"}, "values": {"neel_temperature_K": null, "mean_field_temperature_K": null, "curie_weiss_temperature_K": -308, "model_keeps_the_order": false, "magnon_bandwidth_meV": null, "mean_spins_with_what_they_induce_μB": {"Ti": 1.26}, "chief_couplings": [{"pair": "Ti–Ti", "distance_Å": 3.22, "neighbours": 2, "spins": "opposed", "J_meV": -57.6}, {"pair": "Ti–Ti", "distance_Å": 3.68, "neighbours": 1, "spins": "parallel", "J_meV": -25.4}, {"pair": "Ti–Ti", "distance_Å": 3.87, "neighbours": 4, "spins": "opposed", "J_meV": -18.2}, {"pair": "Ti–Ti", "distance_Å": 4.89, "neighbours": 2, "spins": "opposed", "J_meV": 11.4}, {"pair": "Ti–Ti", "distance_Å": 5.04, "neighbours": 8, "spins": "parallel", "J_meV": 9.5}, {"pair": "Ti–Ti", "distance_Å": 6.45, "neighbours": 2, "spins": "parallel", "J_meV": 8.6}]}, "ground_state": {"method": "r²SCAN", "program": "dft", "energy_above_hull_meV_per_atom": 65, "magnetic_order": "antiferromagnetic"}, "notes_on_the_results": {"notes": ["The state that began with all its spins parallel has lost its moments, and lies 38 meV per spin above this order in r²SCAN, which is far less than parallel spins do in the model. So its spins don't follow the model, and none of these values can be relied on.", "In this calculation it is a metal.", "All of one atom's couplings add up to: Ti +206 meV. In such a sum each counts as positive where it favours this order. The model fades them out between 12 and 24 Å, and each sum is of the faded ones, though the chief couplings are given whole. In the model, parallel spins lie 143 meV per spin above this order, with the structure held.", "Cooled in UppASD, the model ends in a spiral or canted state, 11 meV per spin below this order. That gain is 9.7% of the cooled state's energy. In that state the Ti–Ti pairs at 3.68 Å that are parallel in this order have a mean cosine of −0.25, and the Ti–Ti pairs at 5.04 Å that are parallel in this order have a mean cosine of +0.60.", "In a classical Monte Carlo (UppASD) the cooled state orders at 415 K, against 886 K in mean field. Since that state isn't the collinear order that was calculated, neither of its temperatures is given as a value. Couplings from small turns may not hold so far from the calculated order, so they suggest only that turning some spins would lower it.", "The response is on a k-mesh of 250 points, with a smearing of 0.1 eV.", "A metal's distant couplings converge slowly. In our test on 142 metals of up to 16 atoms, by the force theorem, a k-mesh 1.5 times as fine, with the couplings faded out by 36 Å, changed the mean-field temperature by a median 1%. It changed those stiffnesses and magnon speeds that we would give as values by a median 3%, and one in ten by over 14%, and it reversed the order's stability against small turns in 9 of the metals."]}, "run_times": {"this_property": ["r²SCAN single point (20 atoms, 48 k-points, spin-polarised, light settings): 28 s on 4 vCPUs (AMD EPYC).", "r²SCAN single point with exchange couplings (20 atoms, 250 k-points, spin-polarised): 15 min on 16 vCPUs (Intel Xeon).", "UppASD, classical Heisenberg Monte Carlo temperature scan with the model's ground state (8 spins and 5,296 couplings per cell, supercells of some thousands of spins): 4.3 min on 4 vCPUs (AMD EPYC).", "Together these used 4.2 vCPU-hours."]}}